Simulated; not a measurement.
{"series": "recombinative desorption, as the reaction changes (crystal: GaN; face: (0001); cover of the other sites: H; site: two neighbouring top atoms; strain: strained by −1.5% in its plane)", "what_changes": "the reaction", "about": "These values are gathered from the members' own records, and the series may have further members that aren't given here. A pair of members is compared in the methods that have both. The methods disagree on it if two put it in opposite orders, each by more than any stated margin, and it's otherwise too close to tell if one is within that margin. Signs are counted likewise. A percentage is null where the mean size is within the margin. Agreement between methods doesn't show that they're right.", "quantities": [{"quantity": "the barrier from the lowest earlier minimum on the surface to the saddle, in eV", "methods_and_checks": ["Plane-wave PAW DFT on slabs in the DFT code, with no zero-point terms. A learned potential proposed the structures, r²SCAN+rVV10 converged them, and any other method is a single point on those. This sort of step missed our check against measurements. Against 6 measured barriers to the desorption of H₂ from Si, Ge and diamond, and of HCl and HBr from Ge, with zero-point terms added and the lowest of our mechanisms for each, r²SCAN+rVV10 was off by 0.33 eV on average (15% of their mean size), and too high in 4. On the same structures the error was 0.34 eV (15%) in HSE06-D3(BJ), 0.43 eV (19%) in rev-vdW-DF2, 0.49 eV (21%) in RPBE. Of 8 differences over 0.3 eV between those cases, r²SCAN+rVV10 had the right sign in 8, and was off by 0.63 eV (39%) on average. Most of the references rest on desorption peaks with an assumed prefactor, and are uncertain by about 15%. The largest misses, on diamond, are each for one mechanism. RPBE has no dispersion term, so can put a state that dispersion binds, as it does a large adsorbed molecule, far too high. The methods' agreement is therefore also counted without it."], "members": [{"member": "CH₃* + H* → CH₄(g), at two neighbouring top atoms (Ga–CH₃ and Ga–H), with one top atom in four uncovered", "r²SCAN+rVV10": 2.54, "HSE06-D3(BJ)": 2.63, "rev-vdW-DF2": 2.32, "RPBE": 2.36}, {"member": "H* + H* → H₂(g), at two neighbouring top atoms (Ga–H and Ga–H), with one top atom in four uncovered", "r²SCAN+rVV10": 2.59, "HSE06-D3(BJ)": 2.71, "rev-vdW-DF2": 2.44, "RPBE": 2.38, "ωB97M-V": 2.92}, {"member": "NH₂* + H* → NH₃(g), at two neighbouring top atoms (Ga–NH₂ and Ga–H), with one top atom in four uncovered", "note": "Its own record lists a doubt.", "r²SCAN+rVV10": 1.7, "HSE06-D3(BJ)": 1.77, "rev-vdW-DF2": 1.51, "RPBE": 1.47, "ωB97M-V": 1.97}], "agreement": {"margin": 0.03, "all methods but RPBE": {"on_each_member's_sign": {"agree": 3, "disagree": 0}, "on_each_pair's_order": {"agree": 3, "disagree": 0}}, "all methods": {"on_each_member's_sign": {"agree": 3, "disagree": 0}, "on_each_pair's_order": {"agree": 2, "disagree": 0, "too_close_to_tell": 1}}, "HSE06-D3(BJ) against r²SCAN+rVV10": {"on_each_member's_sign": {"agree": 3, "disagree": 0}, "on_each_pair's_order": {"agree": 3, "disagree": 0}, "mean_difference": 0.0933, "mean_absolute_difference_as_percent_of_the_mean_size": 4.1, "mean_absolute_difference_in_changes_between_members_as_percent_of_their_mean_size": 5.6}, "rev-vdW-DF2 against r²SCAN+rVV10": {"on_each_member's_sign": {"agree": 3, "disagree": 0}, "on_each_pair's_order": {"agree": 3, "disagree": 0}, "mean_difference": -0.187, "mean_absolute_difference_as_percent_of_the_mean_size": 8.2, "mean_absolute_difference_in_changes_between_members_as_percent_of_their_mean_size": 7.9}, "ωB97M-V against r²SCAN+rVV10": {"on_each_member's_sign": {"agree": 2, "disagree": 0}, "on_each_pair's_order": {"agree": 1, "disagree": 0}, "mean_difference": 0.3, "mean_absolute_difference_as_percent_of_the_mean_size": 14.0, "mean_absolute_difference_in_changes_between_members_as_percent_of_their_mean_size": 6.7}, "RPBE against r²SCAN+rVV10": {"on_each_member's_sign": {"agree": 3, "disagree": 0}, "on_each_pair's_order": {"agree": 2, "disagree": 0, "too_close_to_tell": 1}, "mean_difference": -0.207, "mean_absolute_difference_as_percent_of_the_mean_size": 9.1, "mean_absolute_difference_in_changes_between_members_as_percent_of_their_mean_size": 5.6}}}, {"quantity": "the largest rise on the whole way from the reactants to the products, any desorption included, in eV", "methods_and_checks": ["Plane-wave PAW DFT on slabs in the DFT code, with no zero-point terms. A learned potential proposed the structures, r²SCAN+rVV10 converged them, and any other method is a single point on those. This sort of step missed our check against measurements. Against 6 measured barriers to the desorption of H₂ from Si, Ge and diamond, and of HCl and HBr from Ge, with zero-point terms added and the lowest of our mechanisms for each, r²SCAN+rVV10 was off by 0.33 eV on average (15% of their mean size), and too high in 4. On the same structures the error was 0.34 eV (15%) in HSE06-D3(BJ), 0.43 eV (19%) in rev-vdW-DF2, 0.49 eV (21%) in RPBE. Of 8 differences over 0.3 eV between those cases, r²SCAN+rVV10 had the right sign in 8, and was off by 0.63 eV (39%) on average. Most of the references rest on desorption peaks with an assumed prefactor, and are uncertain by about 15%. The largest misses, on diamond, are each for one mechanism. RPBE has no dispersion term, so can put a state that dispersion binds, as it does a large adsorbed molecule, far too high. The methods' agreement is therefore also counted without it."], "members": [{"member": "CH₃* + H* → CH₄(g), at two neighbouring top atoms (Ga–CH₃ and Ga–H), with one top atom in four uncovered", "r²SCAN+rVV10": 2.54, "HSE06-D3(BJ)": 2.63, "rev-vdW-DF2": 2.32, "RPBE": 2.36}, {"member": "H* + H* → H₂(g), at two neighbouring top atoms (Ga–H and Ga–H), with one top atom in four uncovered", "r²SCAN+rVV10": 2.59, "HSE06-D3(BJ)": 2.71, "rev-vdW-DF2": 2.44, "RPBE": 2.38, "ωB97M-V": 2.92}, {"member": "NH₂* + H* → NH₃(g), at two neighbouring top atoms (Ga–NH₂ and Ga–H), with one top atom in four uncovered", "note": "Its own record lists a doubt.", "r²SCAN+rVV10": 2.94, "HSE06-D3(BJ)": 3.03, "rev-vdW-DF2": 2.71, "RPBE": 2.11, "ωB97M-V": 3.19}], "agreement": {"margin": 0.03, "all methods but RPBE": {"on_each_member's_sign": {"agree": 3, "disagree": 0}, "on_each_pair's_order": {"agree": 3, "disagree": 0}}, "all methods": {"on_each_member's_sign": {"agree": 3, "disagree": 0}, "on_each_pair's_order": {"agree": 0, "disagree": 2, "too_close_to_tell": 1}}, "HSE06-D3(BJ) against r²SCAN+rVV10": {"on_each_member's_sign": {"agree": 3, "disagree": 0}, "on_each_pair's_order": {"agree": 3, "disagree": 0}, "mean_difference": 0.1, "mean_absolute_difference_as_percent_of_the_mean_size": 3.7, "mean_absolute_difference_in_changes_between_members_as_percent_of_their_mean_size": 7.5}, "rev-vdW-DF2 against r²SCAN+rVV10": {"on_each_member's_sign": {"agree": 3, "disagree": 0}, "on_each_pair's_order": {"agree": 3, "disagree": 0}, "mean_difference": -0.2, "mean_absolute_difference_as_percent_of_the_mean_size": 7.4, "mean_absolute_difference_in_changes_between_members_as_percent_of_their_mean_size": 20.0}, "ωB97M-V against r²SCAN+rVV10": {"on_each_member's_sign": {"agree": 2, "disagree": 0}, "on_each_pair's_order": {"agree": 1, "disagree": 0}, "mean_difference": 0.29, "mean_absolute_difference_as_percent_of_the_mean_size": 10.5, "mean_absolute_difference_in_changes_between_members_as_percent_of_their_mean_size": 22.9}, "RPBE against r²SCAN+rVV10": {"on_each_member's_sign": {"agree": 3, "disagree": 0}, "on_each_pair's_order": {"agree": 0, "disagree": 2, "too_close_to_tell": 1}, "mean_difference": -0.407, "mean_absolute_difference_as_percent_of_the_mean_size": 15.1, "mean_absolute_difference_in_changes_between_members_as_percent_of_their_mean_size": 162.5}}}, {"quantity": "the reaction energy, in eV", "methods_and_checks": ["Plane-wave PAW DFT on slabs in the DFT code, with no zero-point terms. A learned potential proposed the structures, r²SCAN+rVV10 converged them, and any other method is a single point on those. This sort of step missed our check against measurements. Against 6 measured barriers to the desorption of H₂ from Si, Ge and diamond, and of HCl and HBr from Ge, with zero-point terms added and the lowest of our mechanisms for each, r²SCAN+rVV10 was off by 0.33 eV on average (15% of their mean size), and too high in 4. On the same structures the error was 0.34 eV (15%) in HSE06-D3(BJ), 0.43 eV (19%) in rev-vdW-DF2, 0.49 eV (21%) in RPBE. Of 8 differences over 0.3 eV between those cases, r²SCAN+rVV10 had the right sign in 8, and was off by 0.63 eV (39%) on average. Most of the references rest on desorption peaks with an assumed prefactor, and are uncertain by about 15%. The largest misses, on diamond, are each for one mechanism. RPBE has no dispersion term, so can put a state that dispersion binds, as it does a large adsorbed molecule, far too high. The methods' agreement is therefore also counted without it."], "members": [{"member": "CH₃* + H* → CH₄(g), at two neighbouring top atoms (Ga–CH₃ and Ga–H), with one top atom in four uncovered", "r²SCAN+rVV10": 2.11, "HSE06-D3(BJ)": 2.29, "rev-vdW-DF2": 1.94, "RPBE": 1.42}, {"member": "H* + H* → H₂(g), at two neighbouring top atoms (Ga–H and Ga–H), with one top atom in four uncovered", "r²SCAN+rVV10": 2.42, "HSE06-D3(BJ)": 2.58, "rev-vdW-DF2": 2.23, "RPBE": 1.98, "ωB97M-V": 2.72}, {"member": "NH₂* + H* → NH₃(g), at two neighbouring top atoms (Ga–NH₂ and Ga–H), with one top atom in four uncovered", "note": "Its own record lists a doubt.", "r²SCAN+rVV10": 2.94, "HSE06-D3(BJ)": 3.03, "rev-vdW-DF2": 2.71, "RPBE": 2.11, "ωB97M-V": 3.19}], "agreement": {"margin": 0.03, "all methods but RPBE": {"on_each_member's_sign": {"agree": 3, "disagree": 0}, "on_each_pair's_order": {"agree": 3, "disagree": 0}}, "all methods": {"on_each_member's_sign": {"agree": 3, "disagree": 0}, "on_each_pair's_order": {"agree": 3, "disagree": 0}}, "HSE06-D3(BJ) against r²SCAN+rVV10": {"on_each_member's_sign": {"agree": 3, "disagree": 0}, "on_each_pair's_order": {"agree": 3, "disagree": 0}, "mean_difference": 0.143, "mean_absolute_difference_as_percent_of_the_mean_size": 5.8, "mean_absolute_difference_in_changes_between_members_as_percent_of_their_mean_size": 10.8}, "rev-vdW-DF2 against r²SCAN+rVV10": {"on_each_member's_sign": {"agree": 3, "disagree": 0}, "on_each_pair's_order": {"agree": 3, "disagree": 0}, "mean_difference": -0.197, "mean_absolute_difference_as_percent_of_the_mean_size": 7.9, "mean_absolute_difference_in_changes_between_members_as_percent_of_their_mean_size": 7.2}, "ωB97M-V against r²SCAN+rVV10": {"on_each_member's_sign": {"agree": 2, "disagree": 0}, "on_each_pair's_order": {"agree": 1, "disagree": 0}, "mean_difference": 0.275, "mean_absolute_difference_as_percent_of_the_mean_size": 10.3, "mean_absolute_difference_in_changes_between_members_as_percent_of_their_mean_size": 9.6}, "RPBE against r²SCAN+rVV10": {"on_each_member's_sign": {"agree": 3, "disagree": 0}, "on_each_pair's_order": {"agree": 3, "disagree": 0}, "mean_difference": -0.653, "mean_absolute_difference_as_percent_of_the_mean_size": 26.2, "mean_absolute_difference_in_changes_between_members_as_percent_of_their_mean_size": 47.0}}}]}